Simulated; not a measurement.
{"formula": "Mg3HgTe4", "space_group": "P-43m", "property": "point defect", "of": {"defect": "interstitial Mg"}, "method": {"name": "r²SCAN+rVV10 supercell at one k-point, searched from several starting structures in PBEsol, corrected for its size, and set against HSE06's band edges", "program": "VASP 6.6.1, with our DFT code for the band edges and the permittivity, and pydefect 0.10.1 for the correction", "known_error": "This sort of defect wasn't checked systematically, but donors' levels deeper than 0.1 eV were 0.4 eV from measured ones on average, and anion vacancies' 0.6 eV; formation energies were 0.5 eV off for Schottky and Frenkel pairs, nearly all in halides, and a like calculation of neutral oxygen vacancies was 0.8 eV off."}, "notes": ["Charges from +2 to 0 were calculated, in a supercell of 48 atoms whose images lie 11.2 Å apart. There, at one mean-value k-point, away from Γ, VASP relaxed eight defect structures with PBEsol, and then, with r²SCAN+rVV10, the best at each charge that the defect held. A relaxation stops, often at its first step in the second functional, once it is predicted to gain under 4 meV more in the first or 8 meV in the second, and that gain is counted. One that runs out of steps may have up to 50 meV left. The size correction (after Kumagai and Oba) uses a static permittivity of 10.0.", "Only its likeliest places were calculated, so a lower one may have been missed. Only the nearest neighbours are listed, so longer bonds may be left out.", "The remaining notes are on the crystal's structure and ground state.", "The gap in r²SCAN+rVV10 is typically 20 to 30% too narrow, by our tests.", "With spin–orbit coupling a gap in r²SCAN+rVV10 is usually too narrow, so it needn't be nearer the real one than the gap without."], "caution": "Some of these results are doubtful; see the notes after them.", "values": {"host_band_gap_eV": 1.99, "stable_charges": [2, 1, 0], "further_charges_may_be_stable": true, "transition_levels": [{"charges": "+2/+1", "above_valence_band_eV": 1.89, "below_conduction_band_eV": 0.1, "kind": "shallow donor"}, {"charges": "+1/0", "above_valence_band_eV": 1.96, "below_conduction_band_eV": 0.02, "kind": "shallow donor"}], "formation_energy_with_fermi_level_at_valence_band_top_eV": {"+2": -0.94, "+1": 0.95, "0": 2.91}, "formation_energy_with_fermi_level_in_mid_gap_eV": 1.05, "growth_for_these_energies": {"favours_the_defect": "most", "chemical_potentials_from_elements_at_0_K_eV": {"Mg": -1.74}, "in_equilibrium_with": ["the phases into which the crystal would decompose, in its place", "elemental Hg", "solid HgTe from the Materials Project", "solid MgTe from the Materials Project"]}, "opposite_growth": {"chemical_potentials_from_elements_at_0_K_eV": {"Mg": -1.97}, "in_equilibrium_with": ["the phases into which the crystal would decompose, in its place", "solid MgTe from the Materials Project", "solid MgTe₂ from the Materials Project"], "adds_to_formation_energy_eV": 0.23}}, "structure": {"cell": {"a": 6.459}, "sites": [["Mg", "3c", 0, 0.5, 0.5], ["Hg", "1a", 0, 0, 0], ["Te", "4e", 0.2538, 0.2538, 0.2538]], "relaxed_in": "r²SCAN+rVV10", "starting_structure": "a calculated one, made by putting other elements into a structure from the Materials Project or the Crystallography Open Database and relaxing it with the learned potential PET-OMat"}, "ground_state": {"method": "r²SCAN+rVV10", "program": "our DFT code", "energy_above_hull_meV_per_atom": 10, "magnetic_order": "none"}, "notes_on_the_results": {"notes": ["Aligned by the mean electrostatic potential, HSE06's valence-band top lies 0.25 eV below r²SCAN+rVV10's, and its conduction-band bottom 0.18 eV above r²SCAN+rVV10's, whose gap is 1.55 eV with the supercell's settings. These values leave out spin–orbit coupling, which narrows the ground state's gap by 0.24 eV. Unless it is said below, a deep level stays put while those edges move, so its depth changes by that edge's shift.", "The level (+2/+1) is shallow: no deeper state of its electron was found by a search that began in PBEsol, and a hydrogen-like model with a calculated band mass of 0.18 free-electron masses binds it by roughly 0.098 eV. The level (+1/0) is shallow: no deeper state of its electron was found by a search that began in PBEsol, and a hydrogen-like model with a calculated band mass of 0.18 free-electron masses binds it by roughly 0.025 eV.", "At a charge of +2, it has 4 Te at 2.79 Å and 6 Mg at 3.32 Å.", "At a charge of 0 it or the atoms near it can rearrange, but the best such structure that was found misses being stable by 0.41 eV where it comes nearest: it has 4 Te at 2.85 to 2.90 Å and 2 Hg at 3.04 to 3.11 Å.", "These energies put the crystal 10 meV per atom above its competing phases of other formulas, which is within the functional's error, so it is taken as level with them, which narrows the chemical potentials' range or fixes them. From its element at 0 K, whatever else that would form, it costs 1.74 eV less.", "No run was made at a negative charge, since the search stops where PBEsol shows no level of the defect's own for more electrons, so such a state isn't ruled out.", "With the Fermi level less than 0.47 eV above the valence-band top its energy is below zero, so it would form until it had pushed the Fermi level back."]}, "run_times": {"this_property": ["Our DFT code, r²SCAN single point, 2 runs (8 atoms): 6 s (128 k-points) and 9 s (32 k-points) on 4 vCPUs (AMD EPYC).", "Our DFT code, r²SCAN single point with band energies, 3 runs (8 atoms): from 5 s (32 k-points, bands at 4 k-points) to 6 s (5×5×5 k-mesh, bands at 4 k-points) on 4 vCPUs, summing to 17 s.", "Our DFT code, HSE06 single point (8 atoms, 32 k-points): 12 s on 16 vCPUs (AMD EPYC).", "Our DFT code, r²SCAN DFPT Γ-point phonons, permittivity and Born charges with their ground state (8 atoms, 54 k-points, further k-points of its own for the field's response): 3.1 min on 4 vCPUs (Intel Xeon Platinum 8488C).", "pydefect, finite-size charge corrections, 8 runs: 2 to 3 s each on 4 vCPUs (AMD EPYC), summing to 20 s.", "Its runs, timed or not, include those on the perfect crystal, and any on an element, but not those behind its hull of competing phases."]}}